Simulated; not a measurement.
{"formula": "LaIrAsO", "space_group": "P4/nmm", "property": "orbital make-up of the electronic states", "method": {"name": "r²SCAN, with Löwdin's projections of the states", "program": "our DFT code", "known_error": "In our tests on 61 crystals, our DFT code and VASP agreed within 0.05 eV on a centre and 1 point on a share nine times in ten, but another choice of orbitals often changes a share by 10 to 60% of itself, and typically moves a centre by 0.1 eV, or by 0.3 for an early metal's d and 0.7 for a metal's p."}, "notes": ["Our DFT code projects the states on free atoms' orbitals, made orthogonal by Löwdin's method, and our own script averages over energy, so counts and shares are approximate.", "A shell's centre is the mean energy of the middle 80% of its filled states, over all its element's atoms, and its marks are the means around their 10% and 90% points. Its count includes its share of the bonds, so a formally empty shell has one too.", "What a shell has below the lowest energy that is counted, as in the 2s bands of N, O and F, is left out, so its count can be short.", "Energies are from the Fermi level, and states are counted down to −12 eV, or −17 for As 4s. A shell may have gaps between its marks, so its centre is a mean and needn't be a level. Weight in a distant band can pull a mark far out, and the centre too.", "Densities of states are of both spins, and are converged to about 5%, except beside narrow peaks and in dips. Those at the Fermi level are averaged over about 0.1 eV, so beside a steep edge they take in its tail.", "The rest of the states lies in shells that aren't named, such as most elements' outer s, or in no orbital, as between the atoms. Most metals' empty p shells aren't projected on, so their neighbours' counts and shares take in part of that weight.", "The d shell of La is wide enough to take in part of the neighbours' states, so its weight in the filled states and at the Fermi level can be too high.", "The f shell of La is empty in the free atom, so its count is mixed in from other states, and its weight in the filled states and at the Fermi level depends much on the projection.", "These states are calculated without spin–orbit coupling, which would split Ir 5d."], "values": {"filled_shells": {"La 5d": {"electrons_per_atom": 1.4, "centre_eV": -4.63, "lower_mark_eV": -5.9, "upper_mark_eV": -1.8}, "La 4f": {"electrons_per_atom": 0.2, "centre_eV": -3.65, "lower_mark_eV": -5.1, "upper_mark_eV": -0.7}, "Ir 5d": {"electrons_per_atom": 7.9, "centre_eV": -3.8, "lower_mark_eV": -6.2, "upper_mark_eV": -1.8}, "As 4s": {"electrons_per_atom": 1.6, "centre_eV": -12.51, "lower_mark_eV": -13.5, "upper_mark_eV": -6.5}, "As 4p": {"electrons_per_atom": 3.4, "centre_eV": -4.97, "lower_mark_eV": -7.0, "upper_mark_eV": -1.7}, "O 2p": {"electrons_per_atom": 4.7, "centre_eV": -4.46, "lower_mark_eV": -5.3, "upper_mark_eV": -3.6}}, "states_at_the_fermi_level_per_eV_per_atom": 0.28, "mean_states_per_eV_per_atom_in_ranges_from_the_fermi_level": {"−1.5 to 0 eV": 0.17, "−0.3 to 0 eV": 0.24, "0 to 0.3 eV": 0.43, "0 to 1.5 eV": 0.48}, "shares_at_the_fermi_level_percent": {"Ir 5d": 32, "As 4p": 29, "La 5d": 15, "La 4f": 7, "O 2p": 3, "As 4s": 1, "the rest": 14}, "states_at_the_fermi_level_per_eV_per_atom_of_its_element": {"La 5d": 0.17, "La 4f": 0.075, "Ir 5d": 0.36, "As 4s": 0.007, "As 4p": 0.33, "O 2p": 0.035}}, "structure": {"origin_choice": 2, "cell": {"a": 4.086, "c": 8.701}, "sites": [["La", "2c", 0.25, 0.25, 0.3598], ["Ir", "2a", 0.75, 0.25, 0], ["As", "2c", 0.25, 0.25, 0.8415], ["O", "2b", 0.75, 0.25, 0.5]], "relaxed_in": "r²SCAN", "starting_structure": "a calculated one from the Alexandria database"}, "ground_state": {"method": "r²SCAN", "program": "our DFT code", "energy_above_hull_meV_per_atom": 0, "magnetic_order": "none"}, "notes_on_the_results": {"notes": ["Within 1.5 eV of the Fermi level the density of states, per eV and atom and averaged over about 0.1 eV, is highest (0.76) at +0.65 eV. It stays above half of that from +0.12 to +1.13 eV. Within 1.5 eV of the Fermi level it is lowest (0.10) at the upper end of that range."]}, "run_times": {"this_property": ["Our DFT code, r²SCAN single point with density of states (8 atoms, 324 k-points, 2,048-point k-mesh for the density of states): 14 s on 16 vCPUs (AMD EPYC)."]}}